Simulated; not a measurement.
{"formula": "GdDyCCl2", "space_group": "P3m1", "property": "band gap", "method": {"name": "HSE06, without phonons or spin–orbit coupling", "program": "our DFT code", "known_error": "In our tests on six semiconductors with 4f electrons in the core, HSE06's gap was narrower than the measured one, mostly an edge of absorption, by 0.35 eV on average and by up to 0.6."}, "notes": ["The least direct gap is taken within one spin.", "Real 4f levels can lie within the gap, and absorb light below it.", "HSE06 with spin–orbit coupling isn't set up here for magnets.", "The remaining notes are on the crystal's structure and ground state.", "Dy is calculated as trivalent, with its 4f electrons held in the core, so their moment and levels are left out. Its PAW file is pslibrary's, regenerated with an added f projector that was set by agreement with VASP.", "Dy is really divalent in salts such as its diiodide, but is held trivalent here. So this crystal may really lie above a mixture that holds Dy²⁺.", "r²SCAN+rVV10 can choose the wrong magnetic order, or give one to a crystal that really has none."], "caution": "The crystal's structure or ground state is in some doubt; see the notes after the results.", "values": {"band_gap_eV": 1.28, "gap_type": "indirect", "valence_top_at": "Γ", "conduction_bottom_at": "M", "least_direct_gap_eV": 1.31, "least_direct_gap_at": "M", "band_gap_with_spin_orbit_eV": null}, "structure": {"cell": {"a": 3.717, "c": 9.188}, "sites": [["Gd", "1a", 0, 0, 0], ["Dy", "1b", "1/3", "2/3", 0.2953], ["C", "1c", "2/3", "1/3", 0.1494], ["Cl", "1a", 0, 0, 0.482], ["Cl", "1b", "1/3", "2/3", 0.8076]], "relaxed_in": "r²SCAN+rVV10", "starting_structure": "a calculated one from the Open Quantum Materials Database"}, "ground_state": {"method": "r²SCAN+rVV10", "program": "our DFT code", "energy_above_hull_meV_per_atom": 9, "band_gap_eV": 0.82, "magnetic_order_without_the_4f_moments_of_Dy": "ferromagnetic", "kind_of_order_is_decided_in_this_method": false}, "notes_on_the_results": {"notes": ["Both edges belong to the majority spin.", "The remaining notes are on the crystal's structure and ground state.", "The magnetic order is undecided, since the lowest states are too close to rank with confidence.", "The gap depends on the order: in r²SCAN+rVV10 and on the same k-points, another state, with opposed spins and no net moment, has a gap that is 0.06 eV wider."]}, "run_times": {"this_property": ["Our DFT code, HSE06 single point, 2 runs (5 atoms, 72 k-points, spin-polarised): 25 to 26 s each on 16 vCPUs (Intel Xeon).", "Our DFT code, PBEsol+U single point (5 atoms, 36 k-points, spin-polarised): 7 s on 4 vCPUs (Intel Xeon).", "Together these used 14 vCPU-minutes."]}}